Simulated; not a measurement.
{"formula": "PrInO3", "space_group": "Pnma", "property": "point defect", "of": {"defect": "In on Pr's site"}, "method": {"name": "HSE06 supercell at one k-point, with the atoms held where r²SCAN left them after a search in PBEsol, and corrected for its size", "program": "VASP 6.6.1, with our DFT code for the band gap and the permittivities, and pydefect 0.10.1 for the correction", "known_error": "This sort of defect wasn't checked systematically, but donors' levels deeper than 0.1 eV were 0.3 eV from measured ones on average, and anion vacancies' 0.5 eV; it binds localised holes less deeply than our study in r²SCAN, by up to 2 eV in the widest gaps."}, "notes": ["Charges from +2 to −2 were calculated, in a supercell of 80 atoms whose images lie 11.4 Å apart. There, at one mean-value k-point, away from Γ, VASP relaxed 20 defect structures with PBEsol, and then, with r²SCAN, the best at each charge that the defect held. A relaxation stops, often at its first step in the second functional, once it is predicted to gain under 4 meV more in the first or 8 meV in the second, and that gain is counted. One that runs out of steps may have up to 50 meV left. The size correction (after Kumagai and Oba) uses a static permittivity of 18 to 22 by axis.", "An electron that might trap itself beside it wasn't sought.", "The remaining notes are on the crystal's structure and ground state.", "Pr is calculated as trivalent, with its 4f electrons held in the core, so their moment and levels are left out. Its PAW file is pslibrary's, regenerated with an added f projector that was set by agreement with VASP.", "Pr's filled 4f level can really lie above the anions' bands, and narrow the gap greatly.", "The gap in r²SCAN is usually too narrow, unless a real 4f level lies inside it."], "caution": "Some of these results are doubtful; see the notes after them.", "values": {"stable_charges": null, "transition_levels": null}, "structure": {"cell": {"a": 5.958, "b": 8.205, "c": 5.676}, "sites": [["Pr", "4c", 0.0606, 0.25, 0.4812], ["In", "4a", 0, 0, 0], ["O", "4c", 0.4526, 0.25, 0.6182], ["O", "8d", 0.1971, 0.5618, 0.6945]], "relaxed_in": "r²SCAN", "starting_structure": "a calculated one from the Materials Project"}, "ground_state": {"method": "r²SCAN", "program": "our DFT code", "energy_above_hull_meV_per_atom": 0, "magnetic_order_without_4f_moments": "none"}, "notes_on_the_results": {"notes": ["VASP then ran HSE06 on five of the defect's structures and on the perfect cell, with the atoms held. Those are the states that were stable in r²SCAN or might become so, and the hybrid hasn't tested any other charge. The valence-band top is the perfect cell's highest level, moved by r²SCAN's step from its k-point to the true top, and the gap of 4.2 eV is HSE06's by our DFT code. The 4f electrons of Pr are held in the core, so any band edge, level or trapping that they would bring is left out.", "Its levels in HSE06 aren't settled, since the study in r²SCAN, with self-interaction taken out, traps a hole on it, and the hybrid binds it less than that study does, and by under 0.6 eV if at all, on a structure from that study.", "Counting from the valence-band top, the study from r²SCAN's energies, in the same gap, has (+2/+1) unsettled at 0.11 eV; (+1/0) at 0.43 eV; (0/−2) at 3.61 eV. That study's energy at a charge of +1 isn't plain r²SCAN's, whose self-interaction tends to spread a carrier. The trapped hole's energy is taken from its orbital, as calculated in the same structure without that carrier.", "These further numbers aren't settled. By HSE06's own states, at +2, +1, 0, −1 and −2, the metastable (+1/0) lies 0.17 eV above the valence-band top, (+2/0) lies 0.37 eV above the valence-band top and (0/−2) lies 0.66 eV below the conduction-band bottom.", "The remaining notes are on the crystal's structure and ground state.", "Learned potentials relaxed some other structures of this formula and put them higher, and DFT didn't calculate them, so one may still be lower."]}, "run_times": {"this_property": ["Our DFT code, r²SCAN single point (20 atoms, 36 k-points): 7 s on 4 vCPUs (AMD EPYC 9R45).", "Our DFT code, HSE06 single point with band energies (20 atoms, 24 k-points, bands at 2 k-points): 57 s on 16 vCPUs (AMD EPYC).", "Our DFT code, r²SCAN single point with band energies (20 atoms, 64 k-points, bands at 4 k-points): 18 s on 4 vCPUs (Intel Xeon 6975P-C).", "Our DFT code, r²SCAN DFPT Γ-point phonons, permittivity and Born charges with their ground state (20 atoms, 36 k-points, 144-point k-mesh for the field's response in a reduced basis): 27 min on 4 vCPUs (Intel Xeon 6975P-C).", "pydefect, finite-size charge corrections, 41 runs: 2 to 4 s each on 4 vCPUs, summing to 1.7 min.", "Its runs, timed or not, include those on the perfect crystal, and the semilocal search for the defect's structures."]}}